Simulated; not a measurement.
{"defect": "Zn in place of Al", "place": "0.2 Å into the amorphous Al₂O₃ from interface 2, amorphous InGa₃Zn₂O₈ over amorphous Al₂O₃", "stack": "amorphous Al₂O₃ on amorphous InGa₃Zn₂O₈", "series": ["Zn on the Al site of amorphous Al₂O₃ in a stack of amorphous Al₂O₃ on amorphous InGa₃Zn₂O₈, by its depth at interface 2, amorphous InGa₃Zn₂O₈ over amorphous Al₂O₃"], "model": "The clean cell has 270 atoms and is 11.0 × 11.0 Å in the plane. It repeats 14 Å of amorphous InGa₃Zn₂O₈ and 11 Å of amorphous Al₂O₃, with no vacuum. The periodic stack has 14 Å of amorphous InGa₃Zn₂O₈ and 11 Å of amorphous Al₂O₃, with two abrupt interfaces and no hydrogen. Both glasses were melted and quenched together, with walls to keep their cations from mixing, on the learned potential NEP89, and then annealed on the learned potential PET-MAD, while a restraint kept the layers from polarising along the normal. This one was chosen from 8 that r²SCAN relaxed, by their energies, gaps, built-in fields and odd coordinations. It was quenched as InGaZnO₄, and Ga then replaced half of the In, evenly in depth and on the sites with fewer neighbours. r²SCAN aged it by keeping whichever of 1022 local disturbances lowered it, and relaxed its atoms and its period at a fixed area. The glass rearranged on that replacement, with atoms moving by up to 2.2 Å, so a site may have other neighbours than in the InGaZnO₄ stack. It is one model of many possible local structures.", "method": "Plane-wave PAW DFT in our DFT code, with waves that fade out about a cutoff of 510 eV and end at 561, the one k-point (¼, ¼, ¼) and 0.01 eV of Gaussian smearing. The meta-GGA r²SCAN and the screened hybrid HSE06 each relaxed all the atoms, at a fixed lattice. The learned potential PET-MAD, which knows no charge, relaxed 48 starts near this site and proposed 19 forms. Rough neutral single points, and then the relaxed states' orbitals, suggested which charges could be stable with the Fermi level between about 0.0 and 4.5 eV on HSE06's scale below. No charge past ±4 was tried, nor past ±2 in a cell that differs from the clean one only by an O atom or an added H. r²SCAN relaxed the likeliest forms, and some that were built by rule, with the charge +3, +2, +1, 0 or −1. In each charge that it held, it also relaxed any new form among the lowest two that another learned potential found from those forms and 32 or more distortions. That search had two rounds, whose starts and forms are counted together, repeats included. The second had more and other distortions, and handed up to twice as many forms to r²SCAN. HSE06 relaxed the lowest of them and further starts, with the charge +1, 0 or −1. Each charge's lowest state was then solved again, in every functional, with a free spin and a search for lower electronic states. A charge counts only if it stays at the defect. Its periodic images are removed by this study's own solution of Komsa and Pasquarello's model, with a Gaussian charge and a fitted dipole between layers of calculated permittivity, lined up at the far atoms. As a check, HSE06 relaxed each state again in a cell of twice the area, without that search. A layer's band edges are calculated apart, in the same functional on a k-mesh, and lined up by the potential at its inner atoms. They are the bulk material's, and lack a thin layer's confinement, though a monolayer's are those of the lone sheet. A crystal's have r²SCAN's shift from spin–orbit coupling, which nothing else has, and a glass's lie in the tails of its bands. No energy has vibrations or temperature.", "known_errors": "Against 10 measured levels of dangling bonds at Si and SiC under SiO₂, HSE06 was 0.58 eV off on average (28% of the gap). That failed our check, as it did no better between like cases than predicting no change. On Si its +1/0 levels were on average 0.31 eV too low (28%), and its 0/−1 levels 0.13 eV too high (12%). On SiC those of a C adatom over a second-layer C, which may not be the measured centre, were 2.01 eV too high (62%). Against 46 measured levels of main-group defects in bulk crystals, placed in the middle of such stacks' channels, HSE06 gave a value for 43, and was 0.13 eV off on average (7% of the gap). That missed our marks, but beat predicting no change between like cases. Against 24 measured levels of transition metals placed likewise, HSE06 was 0.18 eV off on average (13% of the gap). That passed our check. Against 9 measured levels in insulators, which are less surely assigned, HSE06 gave a value for 7, and was 0.54 eV off on average (8% of the insulator's calculated gap), mostly too low. That missed our marks, but beat predicting no change between like cases. Against 36 measured valence offsets at insulators, HSE06 was 0.73 eV off on average (36% of their size), mostly too low. That missed our marks, but beat predicting no change between like cases. HSE06's isotropic hyperfine couplings were a median of 22% from 9 measured ones. That missed our marks, but beat predicting no change between like cases. A 4×4 k-mesh moved r²SCAN's formation energies of seven defects by up to 0.03 eV (about 1%) in a stack on Si that is 12 Å wide, and a Si vacancy's by 0.18 eV (about 5%) in one of 11 Å. The search for forms had one round unless the method says two, and it can miss a lower one, above all in a glass. After one round, a harder search put some charge over 0.1 eV lower in r²SCAN in 18 of 70 random defects, by 0.55 eV on average (19% of those formation energies) and up to 1.3. After two, a third round did so in 8 of 50 others, by 0.47 eV on average (23% of those formation energies) and up to 1.0. A state with fewer than two unpaired electrons had our DFT code's light search for lower electronic states, and its standard one lowered none of 180 such states. In 139 defects, VASP's r²SCAN levels on the same structures differed by 0.02 eV on average (0.8% of the first layer's HSE06 gap).", "notes": ["In HSE06's charge +1 the stack's own anions have bonded to each other (O208–O236), which takes two holes. A level that makes such a bond may be the stack's own, and the search reaches it beside only some defects.", "The defect may have further levels in its own layer's wider gap, since a charge whose orbital lies in the bands of amorphous InGa₃Zn₂O₈ can't be kept on it here.", "A level within about 1 eV of an edge of amorphous Al₂O₃ may be that of a carrier which the glass traps by itself, beside the defect.", "In HSE06 the valence band of amorphous Al₂O₃ reaches into the gap of amorphous InGa₃Zn₂O₈, to 0.37 eV, so a level or a Fermi level under that lies in that band.", "In the cell of twice the area, the stack rearranged far from the defect in charge +1, so that gives no check."], "conventions": "Edges, levels and orbitals count from each functional's own valence edge of amorphous InGa₃Zn₂O₈, where that layer comes nearest to the defect. A formation energy has the Fermi level there, and exchanges atoms with hcp Zn and fcc Al. A solid element has its r²SCAN structure, a dense k-mesh, and no spin unless it's Cr, Mn, Fe, Co or Ni. A hybrid's energy for a metal is a doubtful zero, as the program often warned there of an unstable state, and its search lowered Co and Ni by 0.1 to 0.3 eV an atom. Atoms keep their numbers in the clean stack. The near atoms' places count from the defect's centre, with z across the layers. Each is at its periodic image nearest that, so a bond may cross the cell's edge. An IAO charge is an atom's charge in our DFT code's intrinsic atomic orbitals. A distortion includes any shift of whole layers against each other, which so small a cell can exaggerate.", "the_site_in_the_clean_stack_in_HSE06": {"atoms": [{"atom": "Al181", "bonds_angstrom": ["O 1.761", "O 1.762", "O 1.780", "O 1.795"], "bond_angles_degrees": [100.3, 102.0, 104.8, 108.5, 113.7, 128.0], "iao_charge": 1.33}]}, "band_edges_eV": {"HSE06": {"amorphous InGa₃Zn₂O₈": {"valence": 0.0, "conduction": 2.86}, "amorphous Al₂O₃": {"valence": 0.37, "conduction": 5.81}}, "HISS": {"amorphous InGa₃Zn₂O₈": {"valence": 0.0, "conduction": 3.81}, "amorphous Al₂O₃": {"valence": 0.33, "conduction": 6.84}}, "TASK": {"amorphous InGa₃Zn₂O₈": {"valence": 0.0, "conduction": 2.71}, "amorphous Al₂O₃": {"valence": 0.27, "conduction": 6.38}}, "r²SCAN": {"amorphous InGa₃Zn₂O₈": {"valence": 0.0, "conduction": 1.71}, "amorphous Al₂O₃": {"valence": 0.34, "conduction": 4.71}}}, "lowest held charges as the Fermi level rises through the gap of amorphous InGa₃Zn₂O₈": {"HSE06": ["+1", "−1"], "HISS": ["+1", "−1"], "TASK": ["+1", "0", "−1"], "r²SCAN": ["+1", "0", "−1"]}, "charge_transition_levels": [{"charges": "+1/0", "eV": {"HSE06": 1.57, "HISS": 2.16, "TASK": 0.12, "r²SCAN": 0.35}, "against amorphous InGa₃Zn₂O₈": {"in the gap": ["HSE06", "HISS", "TASK", "r²SCAN"]}, "in_HSE06": {"both_charges_can_be_the_lowest": false, "note": "The two charges differ in their bonds, so the distortion and any relaxation energy include that rebonding, which may have a barrier.", "from the edges of amorphous InGa₃Zn₂O₈, eV": {"over_valence": 1.57, "under_conduction": 1.3}, "from the edges of amorphous Al₂O₃, eV": {"over_valence": 1.19, "under_conduction": 4.24}}}, {"charges": "+1/−1", "eV": {"HSE06": 1.47, "HISS": 2.0, "TASK": 0.32, "r²SCAN": 0.49}, "against amorphous InGa₃Zn₂O₈": {"in the gap": ["HSE06", "HISS", "TASK", "r²SCAN"]}, "in_HSE06": {"both_charges_can_be_the_lowest": true, "note": "The two charges differ in their bonds, so the distortion and any relaxation energy include that rebonding, which may have a barrier.", "from the edges of amorphous InGa₃Zn₂O₈, eV": {"over_valence": 1.47, "under_conduction": 1.39}, "from the edges of amorphous Al₂O₃, eV": {"over_valence": 1.1, "under_conduction": 4.33}}}, {"charges": "0/−1", "eV": {"HSE06": 1.38, "HISS": 1.83, "TASK": 0.52, "r²SCAN": 0.64}, "against amorphous InGa₃Zn₂O₈": {"in the gap": ["HSE06", "HISS", "TASK", "r²SCAN"]}, "in_HSE06": {"both_charges_can_be_the_lowest": false, "mass_weighted_distortion_angstrom_root_u": 4.7, "note": "The two charges differ in their bonds, so the distortion and any relaxation energy include that rebonding, which may have a barrier.", "from the edges of amorphous InGa₃Zn₂O₈, eV": {"over_valence": 1.38, "under_conduction": 1.48}, "from the edges of amorphous Al₂O₃, eV": {"over_valence": 1.01, "under_conduction": 4.42}, "at the fixed atoms of charge 0": {"vertical_level_eV": 3.31, "relaxation_energy_eV": 1.92}, "eV in a cell of twice the area": 1.41}}], "U = E(q+1) + E(q−1) − 2E(q), in eV, by q": {"0": {"HSE06": -0.18, "HISS": -0.33, "TASK": 0.4, "r²SCAN": 0.29}}, "charge_states": [{"charge": "+1", "formation_energy_eV": {"HSE06": 4.05, "HISS": 3.79, "r²SCAN": 5.21}, "in_HSE06": {"net_spin_moment_mu_B": 0, "atoms": [{"atom": "Zn271", "bonds_angstrom": {"O135": 1.859, "O114": 1.864, "O194": 1.965}, "bond_angles_degrees": [100.0, 104.2, 155.7], "iao_charge": 1.51}, {"atom": "Zn46", "bonds_angstrom": {"O114": 1.93, "O65": 1.946, "O92": 2.023, "O136": 2.259}, "bond_angles_degrees": [74.3, 85.2, 113.0, 117.0, 118.7, 129.2], "iao_charge": 1.54, "iao_charge_in_the_clean_stack": 1.54}, {"atom": "O77", "bonds_angstrom": {"Ga15": 1.82, "Ga28": 1.938, "In22": 2.135}, "bond_angles_degrees": [114.1, 116.7, 118.0], "iao_charge": -0.82, "iao_charge_in_the_clean_stack": -0.87}, {"atom": "O82", "bonds_angstrom": {"Al172": 1.886, "Al153": 1.911, "Al176": 2.078, "Al171": 2.143}, "bond_angles_degrees": [88.5, 90.3, 93.2, 96.3, 97.5, 172.9], "iao_charge": -0.87, "iao_charge_in_the_clean_stack": -0.87}, {"atom": "Al149", "bonds_angstrom": {"O105": 1.735, "O204": 1.757, "O134": 1.762, "O130": 1.786}, "bond_angles_degrees": [92.7, 93.3, 114.8, 115.8, 117.5, 118.2], "iao_charge": 1.31, "iao_charge_in_the_clean_stack": 1.29}, {"atom": "Al151", "bonds_angstrom": {"O233": 1.774, "O217": 1.778, "O139": 1.802, "O125": 1.802}, "bond_angles_degrees": [93.1, 93.7, 94.4, 110.1, 116.0, 144.4], "iao_charge": 1.36, "iao_charge_in_the_clean_stack": 1.31}, {"atom": "O236", "bonds_angstrom": {"O208": 1.463, "Al158": 1.797}, "bond_angles_degrees": [109.9], "iao_charge": -0.46, "iao_charge_in_the_clean_stack": -0.94}], "new_bonds_angstrom": {"Zn46–O136": 2.26, "O82–Al176": 2.08, "O86–Al185": 2.06, "O97–Al187": 2.13, "O114–Zn271": 1.86, "O135–Zn271": 1.86, "O194–Zn271": 1.97, "O208–O236": 1.46}, "broken_bonds_angstrom": {"Zn46–O77": 2.66, "O82–Al149": 2.61, "Al151–O236": 2.54}, "largest_move_of_a_host_atom_angstrom": {"within 5 Å": 0.74, "beyond": 0.36}, "included_correction_for_periodic_images_eV": 0.02, "near_atoms_angstrom": {"Zn271": [0.14, -0.16, 0.22], "O114": [1.31, 1.29, 0.32], "O135": [-1.34, -1.17, 0.7], "O194": [1.04, -1.24, -1.14], "O208": [-1.07, 1.01, -1.64], "Al166": [-2.41, -0.37, -1.69], "O236": [-0.41, 0.62, -2.89], "Al160": [-0.05, -2.46, -1.7], "O67": [0.47, -0.22, 2.98], "Zn46": [0.55, 3.02, 0.67], "O73": [-1.6, -1.83, -2.0], "Al177": [2.68, -0.83, -1.54], "Ga28": [2.94, 0.92, 1.14], "Ga5": [-1.25, -3.06, 1.16], "O267": [2.57, 0.8, -2.31], "Al158": [1.15, 1.48, -3.05], "Al185": [-1.18, 2.97, -1.94], "O136": [-1.43, 3.56, -0.27], "O65": [-0.42, 3.1, 2.36], "In22": [0.64, 1.75, 3.61], "O77": [2.37, 2.23, 2.45], "O139": [-3.08, -0.04, -3.28], "O92": [0.86, 4.78, -0.29], "Al151": [-1.92, -0.57, -4.54], "O217": [-0.58, -1.69, -4.91], "O233": [-1.8, 1.04, -5.28], "Ga15": [3.66, 3.12, 3.38], "O125": [-3.16, -1.55, -5.41], "Al176": [-5.49, -3.95, -6.94], "Al171": [3.14, -4.72, -8.73], "Al153": [-4.15, -3.18, -9.26], "O82": [5.15, -4.02, -8.99], "O134": [2.82, -4.26, -10.52], "Al172": [-5.26, 5.21, -9.27], "Al149": [4.32, -4.24, -11.45], "O105": [4.9, -2.66, -11.86], "O204": [-5.46, -5.43, -11.04], "O130": [4.25, -4.75, 12.19]}}, "higher_forms_without_the_electronic_search": {"HSE06": [{"eV_higher": 0.06, "net_spin_moment_mu_B": 0, "new_bonds_angstrom": {"O73–O135": 1.47, "O82–Al176": 2.13, "O114–Zn271": 1.86, "O135–Zn271": 2.13, "O194–Zn271": 1.96, "O208–Zn271": 1.93}, "broken_bonds_angstrom": {"O82–Al149": 2.6}}], "r²SCAN": [{"eV_higher": 0.63, "net_spin_moment_mu_B": 0, "new_bonds_angstrom": {"O82–Al176": 2.11, "O114–Zn271": 1.89, "O135–Zn271": 1.92, "O194–Zn271": 1.97, "O208–Zn271": 1.97}, "broken_bonds_angstrom": {"O82–Al149": 2.6}}]}}, {"charge": "0", "formation_energy_eV": {"HSE06": 5.61, "HISS": 5.96, "r²SCAN": 5.56}, "in_HSE06": {"net_spin_moment_mu_B": 1, "atoms": [{"atom": "Zn271", "bonds_angstrom": {"O114": 1.89, "O208": 1.953, "O194": 1.972, "O135": 1.996}, "bond_angles_degrees": [90.4, 96.2, 98.8, 104.1, 113.5, 152.8], "iao_charge": 1.55}, {"atom": "O135", "bonds_angstrom": {"Ga5": 1.959, "Zn271": 1.996, "Ga32": 2.114}, "bond_angles_degrees": [93.5, 130.8, 135.1], "iao_charge": -0.71, "iao_charge_in_the_clean_stack": -0.84}, {"atom": "O73", "bonds_angstrom": {"Al160": 1.756, "Al166": 1.776}, "bond_angles_degrees": [137.7], "iao_charge": -0.71, "iao_charge_in_the_clean_stack": -0.95}], "new_bonds_angstrom": {"O114–Zn271": 1.89, "O135–Zn271": 2.0, "O194–Zn271": 1.97, "O208–Zn271": 1.95}, "largest_move_of_a_host_atom_angstrom": {"within 5 Å": 0.47, "beyond": 0.12}, "hirshfeld_spins": {"O135": 0.48, "O73": 0.45}, "hyperfine_couplings_MHz": [{"atom": "O135", "isotope": "O-17", "isotropic": -80.8, "principal_values": [-249.4, 3.2, 3.9]}, {"atom": "O73", "isotope": "O-17", "isotropic": -59.7, "principal_values": [-219.7, 19.9, 20.8]}, {"atom": "Al160", "isotope": "Al-27", "isotropic": -17.3, "principal_values": [-18.9, -17.5, -15.6]}, {"atom": "Zn271", "isotope": "Zn-67", "isotropic": -10.8, "principal_values": [-11.7, -10.8, -9.9]}], "localised_orbitals": [{"eV": 2.77, "spin": "down", "filling": 0.0, "share_on_the_near_atoms": 0.9, "largest_shares": {"O135": 0.43, "O73": 0.41}}], "included_correction_for_periodic_images_eV": 0.0, "near_atoms_angstrom": {"Zn271": [0.0, 0.0, 0.0], "O114": [1.34, 1.29, 0.31], "O208": [-1.38, 0.97, -0.98], "O194": [1.03, -1.24, -1.13], "O135": [-1.35, -1.33, 0.61], "O73": [-1.64, -1.87, -1.52], "Al166": [-2.43, -0.29, -1.59], "Al160": [-0.01, -2.52, -1.63], "O67": [0.42, -0.25, 3.02], "Al177": [2.64, -0.81, -1.61], "Ga28": [2.91, 0.84, 1.12], "Al185": [-1.26, 2.57, -1.62], "Zn46": [0.9, 3.09, 0.93], "O236": [-0.36, 0.29, -3.49], "O267": [2.5, 0.78, -2.45], "Al158": [0.99, 1.29, -3.23], "Ga5": [-1.3, -3.21, 1.16], "Ga32": [-3.37, -1.09, 1.18]}}, "change of HSE06's formation energy in a cell of twice the area, eV": -0.03, "higher_forms_without_the_electronic_search": {"r²SCAN": [{"eV_higher": 0.09, "net_spin_moment_mu_B": 1, "new_bonds_angstrom": {"O82–Al176": 2.16, "O97–Al187": 2.0, "O114–Zn271": 1.9, "O135–Zn271": 1.9, "O194–Zn271": 1.98, "O208–Zn271": 2.04}, "broken_bonds_angstrom": {"O82–Al149": 2.54, "Al187–O249": 2.4}}]}}, {"charge": "−1", "formation_energy_eV": {"HSE06": 7.0, "HISS": 7.79, "r²SCAN": 6.2}, "in_HSE06": {"net_spin_moment_mu_B": 0, "atoms": [{"atom": "Zn271", "bonds_angstrom": {"O114": 1.918, "O135": 1.938, "O208": 1.968, "O194": 1.988}, "bond_angles_degrees": [96.6, 100.0, 102.0, 106.1, 108.3, 140.5], "iao_charge": 1.54}], "new_bonds_angstrom": {"O114–Zn271": 1.92, "O135–Zn271": 1.94, "Al150–O236": 2.22, "O194–Zn271": 1.99, "O208–Zn271": 1.97}, "largest_move_of_a_host_atom_angstrom": {"within 5 Å": 0.26, "beyond": 0.15}, "included_correction_for_periodic_images_eV": 0.08, "near_atoms_angstrom": {"Zn271": [-0.06, -0.06, 0.04], "O114": [1.31, 1.25, 0.32], "O208": [-1.33, 0.91, -1.11], "O194": [1.0, -1.23, -1.18], "O135": [-1.29, -1.18, 1.03], "Al166": [-2.42, -0.37, -1.66], "Al160": [-0.06, -2.49, -1.69], "O73": [-1.64, -1.89, -1.76], "Al177": [2.62, -0.8, -1.6], "Ga28": [2.9, 0.85, 1.12], "O67": [0.47, -0.26, 3.21], "Zn46": [0.83, 3.05, 0.89], "Al185": [-1.28, 2.55, -1.64], "Ga5": [-1.25, -3.12, 1.18], "O267": [2.5, 0.79, -2.45], "Al158": [1.02, 1.34, -3.25], "O236": [-0.34, 0.46, -3.79]}}, "change of HSE06's formation energy in a cell of twice the area, eV": -0.01, "higher_forms_without_the_electronic_search": {"r²SCAN": [{"eV_higher": 0.44, "net_spin_moment_mu_B": 0, "new_bonds_angstrom": {"Ga34–O135": 2.24, "O114–Zn271": 1.91, "O135–Zn271": 1.92, "Al160–O236": 1.89, "O194–Zn271": 1.99, "O208–Zn271": 2.01}, "broken_bonds_angstrom": {"O89–Al160": 2.96}}]}}], "to_add_to_HSE06's_formation_energies_eV": {"with Al from amorphous Al₂O₃ that is in equilibrium with the element O": -7.49}, "charges_tried_and_not_held": {"r²SCAN": {"+3": "a hole lay in the stack's own filled states, wholly or in part", "+2": "the charge or a change of bonds went elsewhere in the stack"}}, "agreement_of_the_functionals": {"formation_energies_of_one_sign": "3 of 3"}, "run_times": ["r²SCAN relaxation in our DFT code, 15 runs (270 atoms): 85 to 1,430 s each on 16 vCPUs (AMD EPYC, AMD EPYC 9755, Intel Xeon).", "search of the defect's forms with the learned potential PET-MAD, 2 runs (270 atoms): 184 to 446 s each on 16 vCPUs (AMD EPYC).", "r²SCAN single point with a search for lower states in our DFT code (270 atoms): 137 s on 16 vCPUs (AMD EPYC).", "r²SCAN rough single points on the proposed forms in our DFT code, 6 runs (270 atoms): 65 to 212 s each on 16 vCPUs (AMD EPYC, Intel Xeon, Intel Xeon 6975P-C).", "relaxations with a learned potential, and not DFT, 6 runs (270 atoms): 9 to 22 s each on one shared H100.", "r²SCAN single point with a search for lower states in our DFT code, 3 runs (270 atoms): 13 to 15 s each on one H100.", "r²SCAN relaxation in our DFT code, 8 runs (270 atoms): 13 to 33 s each on one H100.", "HSE06 relaxation in our DFT code, 2 runs (270 to 540 atoms): 25 to 29 s each on one H200.", "HSE06 single point with a search for lower states in our DFT code (270 atoms): 588 s on 32 vCPUs (AMD EPYC).", "HSE06 relaxation in our DFT code, 3 runs (270 atoms): 595 to 1,180 s each on 16 vCPUs (AMD EPYC, Intel Xeon, Intel Xeon Platinum 8488C).", "HSE06 relaxation in our DFT code (270 atoms): 548 s on 32 vCPUs (AMD EPYC).", "HSE06 relaxation in our DFT code, 4 runs (270 to 540 atoms): 35 to 93 s each on one H100.", "HSE06 single point with a search for lower states in our DFT code, 6 runs (270 atoms): 37 to 304 s each on one H100.", "HISS single point with a search for lower states in our DFT code, 3 runs (270 atoms): 51 to 76 s each on one H100.", "HISS single point with a search for lower states in our DFT code (270 atoms): 559 s on 32 vCPUs (AMD EPYC).", "TASK single point with a search for lower states in our DFT code, 3 runs (270 atoms): 13 to 15 s each on one H100.", "TASK single point with a search for lower states in our DFT code (270 atoms): 145 s on 16 vCPUs (AMD EPYC)."]}